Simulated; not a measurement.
{"formula": "Sc3Zn2Al", "space_group": "Cmmm", "property": "magnetic ground state among collinear orders", "method": {"name": "r²SCAN", "program": "dft", "known_error": "On metals with no moment on V to Ni or in an f shell in our tests, it told rightly whether a magnet has a net moment or is an antiferromagnet in 4 of 7, gave moments to 7 of 18 that have no magnetic order, and made weak magnets' moments several times too large. Its competing phases and elements may have used one too. Put on one zero, their energies agreed within 0.13 meV per atom in nine of ten, but about one magnetic run in fifty ended in another state."}, "values": {"magnetic_order": "none", "kind_of_order_is_decided_in_this_method": true, "net_moment_μB_per_formula_unit": 0.0}, "structure": {"cell": {"a": 4.734, "b": 14.221, "c": 3.342}, "sites": [["Sc", "2a", 0, 0, 0], ["Sc", "4i", 0, 0.3294, 0], ["Zn", "4j", 0, 0.1631, 0.5], ["Al", "2c", 0.5, 0, 0.5]], "relaxed_in": "r²SCAN", "starting_structure": "a calculated one from the Alexandria database"}, "ground_state": {"method": "r²SCAN", "program": "dft", "energy_above_hull_meV_per_atom": 0}, "notes_on_the_results": {"notes": ["No lower state came from starting with parallel or opposed spins."]}}